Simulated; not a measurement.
{"formula": "InCrSbO6", "space_group": "P4_2nm", "property": "lattice thermal conductivity", "of": {"temperature_K": 600}, "method": {"name": "the phonons' Boltzmann equation with three-phonon, four-phonon and isotope scattering but none by spins, and wave-like tunnelling between branches, on forces from r²SCAN+U", "program": "The DFT code, phono3py 4.13 and FourPhonon 1.3, with our own scripts for the force constants", "known_error": "In our test of r²SCAN near 300 K on 44 crystals that are bonded in three dimensions, it lay typically 13% above single crystals' measured values and 50% above polycrystals', and one in ten was off by a factor of 2. None of those was a metal or a magnet, or held hydrogen."}, "notes": ["The crystal is taken as perfectly ordered, and any mixing of its elements on one kind of site, as in a solid solution, would usually lower the conductivity, and greatly if their masses differ widely.", "The conductivity is a mean over directions, for the perfect lattice as it is at 0 K, whether or not that survives to this temperature.", "The force constants were fitted to the forces in 78 randomly displaced supercells, with Born charges found by perturbation theory with PBEsol+U, on the crystal as relaxed in that, with a U of 2.8 eV on Cr.", "The forces are those of the ferromagnetic state that was calculated, at 0 K. Heat that the spins carry is left out, and so is their scattering of phonons. That scattering would lower the lattice's part, above all where the spins are disordered. In our test at 300 K, MnF₂, MnO and MnTe, and NiO and Fe₂O₃ with a U, came out at 0.7 to 1.4 times their measured conductivities, but Cr₂O₃ at 3.4 times.", "The strongest bonds set the cubic forces' share, which says little of a loosely held atom.", "The carriers' medians are weighted by the heat that each mode carries, and that of the free path needn't be the product of the other two. These medians follow whichever modes still carry the heat, so more scattering can raise them.", "Branches are counted from the lowest at each wavevector.", "The phonons' mesh has 405 wavevectors, and a listed mode's share of the heat is that of all its equivalent wavevectors together. The modes nearest Γ also stand for the longer waves that the mesh misses, so their shares, and those of the lowest frequencies, depend on the mesh.", "Tunnelling between branches is in the conductivity, and is left out of the shares of the heat and of the medians.", "The heat capacity and the diffusivity too are the vibrations' alone.", "Wavevectors q are in the reciprocal axes of the conventional cell.", "The values leave out spin–orbit coupling.", "The remaining notes are on the crystal's structure and ground state.", "r²SCAN+U can choose the wrong magnetic order, or give one to a crystal that really has none."], "values": {"conductivity_W_per_m_K": 6.2, "conductivity_by_axis_W_per_m_K": {"a": 6.2, "b": 6.2, "c": 6.2}, "isotopically_pure_conductivity_W_per_m_K": 6.2, "conductivity_in_100_nm_grains_W_per_m_K": 4.8, "conductivity_by_axis_within_one_100_nm_grain_W_per_m_K": {"a": 5.0, "b": 5.0, "c": 4.3}, "frequency_below_which_heat_is_carried_in_100_nm_grains_cm-1": {"50%": 97, "90%": 225}, "percent_of_heat_by_the_lowest_three_branches_in_100_nm_grains": 60, "lattice_thermal_diffusivity_mm2_per_s": 1.8, "isochoric_heat_capacity_MJ_per_m3_K": 3.38, "heat_carriers": {"median_free_path_nm": 19, "median_speed_km_per_s": 3.5, "median_lifetime_ps": 4.9, "percent_of_heat_capacity_that_carries_half_the_heat": 0.95}, "frequency_below_which_heat_is_carried_cm-1": {"50%": 79, "90%": 194}, "percent_of_heat_by_frequency_cm-1": {"0 to 50": 17, "50 to 100": 47, "100 to 150": 19, "150 to 200": 7, "200 to 250": 3, "250 to 300": 2, "over 300": 4}, "percent_of_heat_by_branch": {"1": 26, "2": 20, "3": 23, "4": 6, "5": 7, "6": 2, "7 to 54": 17}, "modes_that_carry_the_most_heat": [{"branch": 3, "at": "q = (0, 0, 1/5)", "equivalent_wavevectors": 2, "frequency_cm-1": 58, "speed_km_per_s": 8.0, "lifetime_ps": 29, "percent_of_heat": 5.7}, {"branch": 3, "at": "q = (1/9, 0, 0)", "equivalent_wavevectors": 4, "frequency_cm-1": 53, "speed_km_per_s": 6.5, "lifetime_ps": 15, "percent_of_heat": 4.5}, {"branch": 3, "at": "q = (1/9, 0, 1/5)", "equivalent_wavevectors": 8, "frequency_cm-1": 75, "speed_km_per_s": 6.5, "lifetime_ps": 8.1, "percent_of_heat": 4.0}, {"branch": 1, "at": "q = (1/9, 0, 1/5)", "equivalent_wavevectors": 8, "frequency_cm-1": 41, "speed_km_per_s": 3.8, "lifetime_ps": 24, "percent_of_heat": 4.0}, {"branch": 1, "at": "q = (1/9, 0, 0)", "equivalent_wavevectors": 4, "frequency_cm-1": 28, "speed_km_per_s": 3.5, "lifetime_ps": 35, "percent_of_heat": 3.1}, {"branch": 2, "at": "q = (1/9, 1/9, 1/5)", "equivalent_wavevectors": 8, "frequency_cm-1": 59, "speed_km_per_s": 4.6, "lifetime_ps": 12, "percent_of_heat": 2.6}, {"branch": 2, "at": "q = (1/9, 0, 0)", "equivalent_wavevectors": 4, "frequency_cm-1": 44, "speed_km_per_s": 5.4, "lifetime_ps": 11, "percent_of_heat": 2.4}, {"branch": 2, "at": "q = (1/9, 0, 1/5)", "equivalent_wavevectors": 8, "frequency_cm-1": 50, "speed_km_per_s": 4.8, "lifetime_ps": 8.8, "percent_of_heat": 2.4}], "heat_capacity_weighted_anharmonic_linewidth_percent_of_frequency": 3.4, "cubic_forces_at_classical_thermal_displacements_percent_of_harmonic": 20, "four_phonon_percent_of_heat_carrying_phonons_scattering": 6, "tunnelling_percent_of_conductivity": 12}, "structure": {"cell": {"a": 4.653, "c": 9.362}, "sites": [["In", "2a", 0, 0, 0], ["Cr", "2a", 0, 0, 0.3316], ["Sb", "2a", 0, 0, 0.6652], ["O", "4c", 0.1813, 0.1813, 0.4949], ["O", "4c", 0.2006, 0.2006, 0.179], ["O", "4c", 0.2103, 0.2103, 0.8221]], "relaxed_in": "r²SCAN+U (U = 1 eV on Cr)", "starting_structure": "a calculated one from the Alexandria database"}, "ground_state": {"method": "r²SCAN+U", "program": "dft", "energy_above_hull_meV_per_atom": 69, "magnetic_order": "ferromagnetic"}, "notes_on_the_results": {"notes": ["The conductivity would be 6% higher without four-phonon scattering, and 1% higher in the relaxation-time approximation.", "Our own correction for the longest sound waves, which phono3py's mesh samples poorly, gives 12% of the conductivity.", "The grains' walls are taken to scatter every phonon. The conductivity in grains includes 0.78 W/(m K) of tunnelling, which was calculated again with the walls' scattering added to the modes' widths. The values by axis within one grain include tunnelling.", "Tunnelling isn't calculated again for the mean values without four-phonon scattering and with one isotope of each element, but is held at 0.77 W/(m K).", "By the fitted force constants, the lowest optical mode at Γ is 92 cm⁻¹, moving the atoms mostly perpendicular to c, with 65% of its kinetic energy on In and 28% on Sb; and the lowest mode of the waves that double the cell, at Z, is 55 cm⁻¹, moving the atoms mostly perpendicular to c, with 41% of its kinetic energy on In, 30% on Sb, 17% on O and 12% on Cr. A mode can be low because its atoms are heavy, so these shares needn't show which atom is held most loosely. But a separate calculation by frozen waves gave 37 cm⁻¹ for the lowest mode of the waves that double the cell. So at least one of the two calculations is off there, and the conductivity may be too.", "A separate calculation of its harmonic spectrum, by frozen waves, found no imaginary mode at its own wavevectors.", "The remaining notes are on the crystal's structure and ground state.", "In our tests on oxides of tetravalent or pentavalent Cr, so narrow a gap in r²SCAN with a U was typically a quarter of HSE06's. So it may be several times too narrow, though the only one that we could set against measurement was too wide."]}, "run_times": {"this_property": ["Drawing of randomly displaced supercells: 2 s on 4 vCPUs (AMD EPYC).", "r²SCAN+U single point, 82 runs (spin-polarised): from 25 s (72 atoms, 8 k-points) to 3.1 min (90 atoms, 3×3×3 k-mesh) on 16 vCPUs (AMD EPYC), summing to 75 min.", "PBEsol+U single point, 8 runs (18 atoms, spin-polarised): from 10 s (32 k-points, light settings) to 49 s (75 k-points) on 4 vCPUs, summing to 3.5 min.", "PBEsol+U search for the lowest filling of the orbitals, 2 runs (18 atoms, 16 k-points, spin-polarised, light settings): 10 to 56 s each on 4 vCPUs (Intel Xeon).", "PBEsol+U relaxation (18 atoms, 100 k-points, spin-polarised, 5 steps): 16 s on 16 vCPUs (AMD EPYC).", "PBEsol+U single point with band energies (18 atoms, 192 k-points, bands at 66 k-points, spin-polarised): 17 s on 16 vCPUs (AMD EPYC).", "PBEsol+U single point with band energies, 2 runs (18 atoms, 192 k-points, bands at 6 k-points, spin-polarised): 34 s each on 4 vCPUs (AMD EPYC).", "PBEsol+U DFPT permittivity and Born charges with their ground state (18 atoms, 192 k-points, further k-points of its own for the field's response, spin-polarised): 56 s on 16 vCPUs (AMD EPYC).", "phono3py and FourPhonon, phonon Boltzmann transport with three-phonon scattering and randomly sampled four-phonon processes, after a fit of force constants to given forces (18 atoms, 405 three-phonon q-points): 2.4 min on 16 vCPUs (AMD EPYC).", "Together these used 21 vCPU-hours."]}}